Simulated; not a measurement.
{"formula": "Ir2PtZn8", "space_group": "Cmmm", "property": "electric field gradients and quadrupole couplings", "method": {"name": "r²SCAN", "program": "dft", "known_error": "These runs use's own PAW data, which differ from the ground state's."}, "notes": ["The gradients are for atoms at rest. Vzz is the tensor's principal value of largest size. A coupling is the size of eQVzz/h, for the isotope's tabulated quadrupole moment Q (Stone, IAEA, INDC(NDS)-0833, 2021). A site's number counts its element's sites in the structure's order.", "Spin–orbit coupling is left out, which can move the gradients at and beside Ir and Pt. In our tests it moved some heavy elements' by next to nothing, and Bi's in Bi₂Se₃ by over half.", "We haven't compared a gradient at Pt with measurement, so the known error doesn't cover it."], "caution": "Some of these results are doubtful; see the notes after them.", "structure": {"cell": {"a": 7.775, "b": 10.149, "c": 4.149}, "sites": [["Ir", "4i", 0, 0.1248, 0], ["Pt", "2c", 0.5, 0, 0.5], ["Zn", "4h", 0.1683, 0, 0.5], ["Zn", "4j", 0, 0.2531, 0.5], ["Zn", "8p", 0.1664, 0.3644, 0]], "relaxed_in": "r²SCAN", "starting_structure": "a calculated one from the Alexandria database"}, "values": {"sites": {"Ir": {"Vzz_1e21_V_per_m2": -6.88, "asymmetry": 0.92, "Vzz_axis": "along b (towards a neighbouring Ir)", "isotope": "191Ir", "quadrupole_coupling_size_MHz": 136, "highest_NQR_line_MHz": 76.9}, "Pt": {"Vzz_1e21_V_per_m2": -15.0, "asymmetry": 0.36}, "Zn1": {"Vzz_1e21_V_per_m2": 6.25, "asymmetry": 0.42, "isotope": "67Zn", "quadrupole_coupling_size_MHz": 18.4, "highest_NQR_line_MHz": 5.36}, "Zn2": {"Vzz_1e21_V_per_m2": 11.5, "asymmetry": 0.36, "isotope": "67Zn", "quadrupole_coupling_size_MHz": 34.0, "highest_NQR_line_MHz": 9.95}, "Zn3": {"Vzz_1e21_V_per_m2": -3.59, "asymmetry": 0.84, "isotope": "67Zn", "quadrupole_coupling_size_MHz": 10.6, "highest_NQR_line_MHz": 2.87}}}, "ground_state": {"method": "r²SCAN", "program": "dft", "energy_above_hull_meV_per_atom": 81, "magnetic_order": "none"}, "notes_on_the_results": {"notes": ["At Ir, a coarser mesh of k-points changes the gradient by 6%.", "By Löwdin's projections in the DFT code, Ir's d orbitals hold 8.57 electrons, and dxy + dx²−y² − (dxz + dyz)/2 − dz² is +0.21, with z along the axis of Vzz. These counts move charge from anions to cations, so they compare only between sites with like neighbours, and to about 0.03 electron. A positive imbalance makes Vzz more positive, but uneven p orbitals, which aren't counted, often outweigh it.", "The gradient at Pt is what is left of large parts that cancel.", "The gradient at Ir is less sure than the known error says.", "At Pt, Zn1, Zn2 and Zn3, a coarser mesh of k-points may change the gradient by up to a quarter, or by 0.04 × 10²¹ V/m² where it is small.", "Where the asymmetry is near 1, Vzz's sign and axis say little."]}, "run_times": {"this_property": ["r²SCAN single point with electric field gradients (11 atoms, 1,200 k-points): 87 s on 4 vCPUs (Intel Xeon).", "r²SCAN single point with electric field gradients on a coarser k-mesh as a check (11 atoms, 540 k-points): 36 s on 4 vCPUs (Intel Xeon).", "r²SCAN single point (11 atoms, 540 k-points): 42 s on 4 vCPUs (AMD EPYC).", "Together these used 11 vCPU-minutes."]}}